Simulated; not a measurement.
{"property": "hyperfine couplings of a paramagnetic defect, as ESR and ENDOR would see them", "host": "wurtzite GaN", "formula": "GaN", "defect": "Sc on a site of Ga next to a vacancy of Ga", "symbol": "Sc_Ga–v_Ga", "charge": -2, "spin_S": "1/2", "method": "Every coupling is calculated by DFT, and not measured, in the plane-wave PAW program VASP 6.6.1 (a patched build), with the tensors as in Szász, Hornos, Marsman and Gali (Phys. Rev. B 88, 075202). Each is under its method's name: the screened hybrid HSE06; DD-PBE0, an unscreened hybrid with a share of 1/ε∞ = 0.184 of exact exchange (with ε∞ from r²SCAN in our DFT code); the meta-GGA r²SCAN; or the GGA PBEsol. With less exact exchange a trapped carrier tends to spread further. The cell has 156 sites, on r²SCAN's lattice from our DFT code, with the Γ point alone, a cutoff of 405 eV and the PAW files Ga_d_GW, N and Sc_sv. The starting structure and the spin came from an earlier search over sites, shapes and spins, in r²SCAN and HSE06 in our DFT code. HSE06 relaxed it at that spin, aiming at forces under 0.05 eV/Å. Each method was then made self-consistent at that one structure and spin, from HSE06's orbitals. To show the one k-point's error, which is probably smaller in the hybrids, PBEsol was also run on a 2×2×2 Monkhorst–Pack mesh. The contact term includes VASP's perturbative term for the core's polarisation at N and Sc, which VASP finds with a GGA's potential in every method. It leaves out the frozen core's polarisation at Ga. The calculation is scalar-relativistic, with no spin–orbit coupling, and so has no g shift and no orbital term. It has no vibrations either. Nuclear spins, moments and abundances are from EasySpin's table, after Stone (IAEA INDC(NDS)-0658 and 0650).", "lab_check": "For nuclei other than transition-metal guests' own, the method passed its check against 73 measured couplings of 45 centres: HSE06's median error in a coupling's size was 7%, with 65 within 30%. DD-PBE0's was 7%, r²SCAN's 10% and PBEsol's 19%. HSE06's median error in 16 measured quadrupole couplings' sizes was 8%, and 58 of 71 centres had the point group of their source's model. Signs weren't checked, and many of the measured values were read from abstracts or from others' tables. Another 8 measured centres have no finished calculation.", "known_error": "In tests in HSE06 on a few centres, the largest coupling of the atom with the most spin changed by up to 7% in a cell twice as large (5 centres, in SiC, AlN, Si₃N₄ and HfO₂), by up to 3% with a higher cutoff and finer grids (9 centres), and by under 1% when relaxed further (10). In the first two of those tests, weaker couplings changed by up to 11% and 6%. All of those were at the Γ point. For five more centres in smaller cells of InGaZnO₄, In₂O₃ and ZnO, three of them at a mean-value point, the higher cutoff and finer grids changed none by over 4%. In narrower gaps the spin reaches further, and the errors are larger: for Se⁺ in Si, in PBEsol, 512 sites on a mesh changed the nearest Si's coupling by about 20%, and a weaker one by over a factor of two. Each PAW file was tested on a few small radicals or free ions, against all-electron X2C in PySCF in the same functional, with the coupling's operator by our own code. Each isotope below has VASP's error in a for the worst test with s-like spin, and for the worst with pure p or d spin, whose a comes from polarisation alone, where there was such a test. Those errors are percentages of the all-electron HSE06 value, and a positive one lies on the side away from zero. With p or d spin, much of r²SCAN's and PBEsol's difference from HSE06 in a is this error in the core's treatment, so b and the atoms' spins compare the functionals more fairly. The field gradients weren't tested in that way. Quadrupole couplings of B, Zn, Ga, Ge and In may be somewhat off. Searching 61 defects again, with three times the random moves, found a lower state at 7 of their 183 stable charges (4%).", "definitions": "Couplings are for H = S·A·I, with the state's whole spin S, and include the sign of the isotope's magnetic moment. The isotropic part a is the contact term. The axial part b is half of the dipolar principal value of largest size, so an axial tensor has a + 2b along its axis and a − b across it. At g = 2, 28.0 MHz splits a line by 1 mT. Vzz is the electric field gradient's principal value of largest size, and η is |Vxx − Vyy|/|Vzz|. In the methods other than HSE06, b and Vzz are from the principal values whose axes lie nearest to HSE06's. An atom's spin is the net spin, in electrons, of all the space that is nearer to it than to any other atom, so a vacancy's is shared among its neighbours. The parts by angular momentum are those within its PAW sphere, which misses much of a diffuse orbital and can take in some of a neighbour's. Places are in Å from the defect's middle. They and the axes are in the Cartesian frame of the primitive cell below. A small v is a vacancy.", "structure_in_HSE06": {"in_words": "One Sc lies on a 4-fold site of Ga, with 4 N at 1.94 to 2.17 Å. A 4-fold site of Ga is empty, 2.99 Å from the Sc.", "atoms_as_element_x_y_z_spin": ["Sc -0.77 0.45 1.20 0.00", "N 0.90 -0.50 0.92 0.02", "N -2.54 -0.53 0.71 0.00", "N -0.81 2.47 0.71 0.00", "N 0.79 -2.44 -1.89 0.02", "N -0.97 0.58 -1.82 0.01", "N -0.83 0.48 3.36 0.00", "N 2.59 0.60 -1.92 0.85"]}, "spin_on_all_atoms_by_element": {"HSE06": {"Ga": -0.01, "N": 1.01, "Sc": 0.0}, "DD-PBE0": {"Ga": -0.01, "N": 1.01, "Sc": 0.0}, "r²SCAN": {"Ga": -0.02, "N": 1.02, "Sc": 0.0}, "PBEsol": {"Ga": 0.01, "N": 0.99, "Sc": 0.0}, "PBEsol on the mesh": {"Ga": 0.0, "N": 0.99, "Sc": 0.0}}, "isotopes": {"⁴⁵Sc": {"I": "7/2", "γ/2π_MHz/T": 10.359, "Q_barn": -0.22, "natural_abundance_percent": 100.0, "tests_on_radicals": {"with pure d spin": {"all_electron_a_in_HSE06_MHz": -230, "VASP's_error_percent": {"HSE06": 3, "r²SCAN": -24, "PBEsol": 4}}, "with s-like spin": {"all_electron_a_in_HSE06_MHz": 1569, "VASP's_error_percent": {"HSE06": -4, "r²SCAN": 1, "PBEsol": -4}}, "VASP's_error_in_b_in_HSE06_percent": 13}}, "¹⁴N": {"I": "1", "γ/2π_MHz/T": 3.078, "Q_barn": 0.02044, "natural_abundance_percent": 99.632, "tests_on_radicals": {"with s-like spin": {"all_electron_a_in_HSE06_MHz": 127, "VASP's_error_percent": {"HSE06": 2, "r²SCAN": 13, "PBEsol": 5}}, "with pure p spin": {"all_electron_a_in_HSE06_MHz": 26.2, "VASP's_error_percent": {"HSE06": 6, "r²SCAN": 67, "PBEsol": 22}}, "VASP's_error_in_b_in_HSE06_percent": 3}}, "⁶⁹Ga": {"I": "3/2", "γ/2π_MHz/T": 10.248, "Q_barn": 0.171, "natural_abundance_percent": 60.108, "tests_on_radicals": {"with s-like spin": {"all_electron_a_in_HSE06_MHz": 1783, "VASP's_error_percent": {"HSE06": -1, "r²SCAN": -3, "PBEsol": 0}}, "with pure p spin": {"all_electron_a_in_HSE06_MHz": -310, "VASP's_error_percent": {"HSE06": 22, "r²SCAN": 31, "PBEsol": 5}}, "VASP's_error_in_b_in_HSE06_percent": -2}}}, "about_the_shells": "No symmetry was imposed on the runs. The approximate point group has those of the crystal's operations that keep the nearby atoms within 0.07 Å (0.2 Å in a flexible network, if its bonds match), and the main spins and their couplings within 15%, in HSE06 or on a mesh if one was run. Spins and tensors are averaged over it, since the supercell and its k-point often have less symmetry than the defect. Where they split like nuclei by more than that, the group found is too low. A shell is the nuclei of one element that lie about as far from the defect's middle and whose principal values match within about 5% of the largest, by symmetry or by chance. Its values are their mean, and its place, neighbours and axis are those of one of them. Only the defect's own atoms, those with the most spin and the most strongly coupled are given, and none that lies nearly as close to the defect's image in the next cell. The values are for one frozen structure, whose spin can be gathered on fewer atoms than ESR finds. A real centre that hops or tunnels between like distortions shows their average, and one on another of the host's sites may differ.", "approximate_point_group": "C1", "shells": [{"nucleus": "⁴⁵Sc", "count": 1, "role": "the defect's own", "place_Å": "-0.77 0.45 1.20", "from_the_nearest_atom_with_the_most_spin_Å": 4.59, "neighbours": "4 N at 1.94 to 2.17 Å", "spin_on_each_atom": {"HSE06": 0.001, "DD-PBE0": 0.001, "r²SCAN": 0.001, "PBEsol": 0.002, "PBEsol on the mesh": 0.002}, "spin_in_its_sphere_in_HSE06": {"d": 0.001}, "isotropic_a_MHz": {"HSE06": -0.33, "DD-PBE0": -0.37, "r²SCAN": -0.3, "PBEsol": -0.36, "PBEsol on the mesh": -0.68}, "core's_part_of_a_in_HSE06_MHz": -0.06, "axial_b_MHz": {"HSE06": -0.28, "DD-PBE0": -0.32, "r²SCAN": -0.38, "PBEsol": -0.4, "PBEsol on the mesh": -0.45}, "principal_values_in_HSE06_MHz": [-0.88, -0.26, 0.14], "axis_of_b_in_HSE06": "0.46 0.79 0.41", "quadrupole_coupling_eQVzz/h_MHz": {"HSE06": 25.4, "DD-PBE0": 25.5, "r²SCAN": 25.3, "PBEsol": 25.6, "PBEsol on the mesh": 25.5}, "η_in_HSE06": 0.91}, {"nucleus": "¹⁴N", "count": 1, "role": "the one with the most spin in HSE06", "place_Å": "2.59 0.60 -1.92", "neighbours": "3 Ga at 1.92 to 1.93 Å", "spin_on_each_atom": {"HSE06": 0.854, "DD-PBE0": 0.824, "r²SCAN": 0.793, "PBEsol": 0.624, "PBEsol on the mesh": 0.62}, "spin_in_its_sphere_in_HSE06": {"s": 0.024, "p": 0.544}, "isotropic_a_MHz": {"HSE06": 38.1, "DD-PBE0": 34.8, "r²SCAN": 60.9, "PBEsol": 23.9, "PBEsol on the mesh": 24.0}, "core's_part_of_a_in_HSE06_MHz": -39.6, "axial_b_MHz": {"HSE06": 38.9, "DD-PBE0": 37.8, "r²SCAN": 36.8, "PBEsol": 28.4, "PBEsol on the mesh": 28.1}, "principal_values_in_HSE06_MHz": [116, -0.8, -0.73], "axis_of_b_in_HSE06": "0.82 0.48 -0.32", "quadrupole_coupling_eQVzz/h_MHz": {"HSE06": 4.15, "DD-PBE0": 3.93, "r²SCAN": 3.62, "PBEsol": 2.18, "PBEsol on the mesh": 2.13}, "η_in_HSE06": 0.03}, {"nucleus": "⁶⁹Ga", "count": 1, "place_Å": "2.34 2.35 -1.17", "from_the_nearest_atom_with_the_most_spin_Å": 1.92, "neighbours": "4 N at 1.92 to 1.96 Å", "spin_on_each_atom": {"HSE06": -0.005, "DD-PBE0": -0.004, "r²SCAN": -0.006, "PBEsol": -0.001, "PBEsol on the mesh": -0.001}, "spin_in_its_sphere_in_HSE06": {"s": -0.006, "p": -0.011, "d": 0.009}, "isotropic_a_MHz": {"HSE06": -103, "DD-PBE0": -98.6, "r²SCAN": -104, "PBEsol": -79.4, "PBEsol on the mesh": -76.8}, "axial_b_MHz": {"HSE06": 1.11, "DD-PBE0": 0.98, "r²SCAN": 1.08, "PBEsol": 1.11, "PBEsol on the mesh": 1.06}, "principal_values_in_HSE06_MHz": [-105, -104, -101], "axis_of_b_in_HSE06": "0.84 -0.18 -0.52", "quadrupole_coupling_eQVzz/h_MHz": {"HSE06": 14.1, "DD-PBE0": 14.0, "r²SCAN": 13.7, "PBEsol": 13.5, "PBEsol on the mesh": 13.4}, "η_in_HSE06": 0.2}, {"nucleus": "⁶⁹Ga", "count": 1, "place_Å": "3.98 -0.49 -1.17", "from_the_nearest_atom_with_the_most_spin_Å": 1.92, "neighbours": "4 N at 1.92 to 1.96 Å", "spin_on_each_atom": {"HSE06": -0.005, "DD-PBE0": -0.004, "r²SCAN": -0.007, "PBEsol": -0.002, "PBEsol on the mesh": -0.002}, "spin_in_its_sphere_in_HSE06": {"s": -0.006, "p": -0.011, "d": 0.009}, "isotropic_a_MHz": {"HSE06": -102, "DD-PBE0": -97.1, "r²SCAN": -102, "PBEsol": -78.3, "PBEsol on the mesh": -77.3}, "axial_b_MHz": {"HSE06": 1.07, "DD-PBE0": 0.94, "r²SCAN": 1.11, "PBEsol": 1.2, "PBEsol on the mesh": 1.15}, "principal_values_in_HSE06_MHz": [-103, -103, -99.8], "axis_of_b_in_HSE06": "0.35 0.78 -0.51", "quadrupole_coupling_eQVzz/h_MHz": {"HSE06": 14.5, "DD-PBE0": 14.4, "r²SCAN": 14.1, "PBEsol": 13.8, "PBEsol on the mesh": 13.7}, "η_in_HSE06": 0.16}, {"nucleus": "⁶⁹Ga", "count": 1, "place_Å": "2.34 0.46 -3.83", "from_the_nearest_atom_with_the_most_spin_Å": 1.93, "neighbours": "4 N at 1.92 to 1.95 Å", "spin_on_each_atom": {"HSE06": -0.003, "DD-PBE0": -0.002, "r²SCAN": -0.005, "PBEsol": 0.0, "PBEsol on the mesh": 0.0}, "spin_in_its_sphere_in_HSE06": {"s": -0.005, "p": -0.011, "d": 0.011}, "isotropic_a_MHz": {"HSE06": -96.9, "DD-PBE0": -92.4, "r²SCAN": -98.5, "PBEsol": -74.2, "PBEsol on the mesh": -73.9}, "axial_b_MHz": {"HSE06": 3.21, "DD-PBE0": 3.16, "r²SCAN": 3.05, "PBEsol": 2.93, "PBEsol on the mesh": 2.91}, "principal_values_in_HSE06_MHz": [-102, -98.3, -90.4], "axis_of_b_in_HSE06": "0.74 0.43 0.51", "quadrupole_coupling_eQVzz/h_MHz": {"HSE06": -14.1, "DD-PBE0": -13.9, "r²SCAN": -13.5, "PBEsol": -13.5, "PBEsol on the mesh": -13.6}, "η_in_HSE06": 0.58}, {"nucleus": "¹⁴N", "count": 1, "place_Å": "3.96 3.24 -1.83", "from_the_nearest_atom_with_the_most_spin_Å": 2.97, "neighbours": "4 Ga at 1.95 to 1.96 Å", "spin_on_each_atom": {"HSE06": 0.036, "DD-PBE0": 0.038, "r²SCAN": 0.04, "PBEsol": 0.043, "PBEsol on the mesh": 0.04}, "spin_in_its_sphere_in_HSE06": {"s": 0.002, "p": 0.026}, "isotropic_a_MHz": {"HSE06": 4.76, "DD-PBE0": 4.43, "r²SCAN": 5.24, "PBEsol": 3.62, "PBEsol on the mesh": 4.02}, "core's_part_of_a_in_HSE06_MHz": -1.97, "axial_b_MHz": {"HSE06": 2.09, "DD-PBE0": 2.19, "r²SCAN": 2.3, "PBEsol": 2.29, "PBEsol on the mesh": 2.09}, "principal_values_in_HSE06_MHz": [8.94, 2.68, 2.67], "axis_of_b_in_HSE06": "0.57 0.82 -0.05", "quadrupole_coupling_eQVzz/h_MHz": {"HSE06": 0.05, "DD-PBE0": 0.04, "r²SCAN": 0.04, "PBEsol": 0.05, "PBEsol on the mesh": 0.06}}, {"nucleus": "¹⁴N", "count": 1, "place_Å": "5.56 0.47 -1.83", "from_the_nearest_atom_with_the_most_spin_Å": 2.97, "neighbours": "4 Ga at 1.95 to 1.96 Å", "spin_on_each_atom": {"HSE06": 0.035, "DD-PBE0": 0.037, "r²SCAN": 0.038, "PBEsol": 0.04, "PBEsol on the mesh": 0.039}, "spin_in_its_sphere_in_HSE06": {"s": 0.002, "p": 0.025}, "isotropic_a_MHz": {"HSE06": 4.88, "DD-PBE0": 4.58, "r²SCAN": 5.29, "PBEsol": 3.66, "PBEsol on the mesh": 3.92}, "core's_part_of_a_in_HSE06_MHz": -1.87, "axial_b_MHz": {"HSE06": 2.01, "DD-PBE0": 2.1, "r²SCAN": 2.19, "PBEsol": 2.15, "PBEsol on the mesh": 2.08}, "principal_values_in_HSE06_MHz": [8.89, 2.88, 2.87], "axis_of_b_in_HSE06": "0.99 0.10 -0.04", "quadrupole_coupling_eQVzz/h_MHz": {"HSE06": 0.06, "DD-PBE0": 0.05, "r²SCAN": 0.06, "PBEsol": 0.07, "PBEsol on the mesh": 0.06}}, {"nucleus": "⁶⁹Ga", "count": 1, "place_Å": "5.54 2.31 -1.20", "from_the_nearest_atom_with_the_most_spin_Å": 3.49, "neighbours": "4 N at 1.95 Å", "spin_on_each_atom": {"HSE06": -0.002, "DD-PBE0": -0.001, "r²SCAN": -0.002, "PBEsol": -0.001, "PBEsol on the mesh": -0.001}, "spin_in_its_sphere_in_HSE06": {"p": -0.001}, "isotropic_a_MHz": {"HSE06": -7.35, "DD-PBE0": -7.6, "r²SCAN": -8.88, "PBEsol": -9.05, "PBEsol on the mesh": -8.96}, "axial_b_MHz": {"HSE06": 0.47, "DD-PBE0": 0.46, "r²SCAN": 0.49, "PBEsol": 0.41, "PBEsol on the mesh": 0.41}, "principal_values_in_HSE06_MHz": [-7.99, -7.64, -6.41], "axis_of_b_in_HSE06": "0.84 0.49 0.22", "quadrupole_coupling_eQVzz/h_MHz": {"HSE06": 1.93, "DD-PBE0": 1.9, "r²SCAN": 1.98, "PBEsol": 1.99, "PBEsol on the mesh": 2.12}, "η_in_HSE06": 0.74}], "agreement_between_methods": {"about": "Each is against HSE06. The overlap is 1 − Σ|s − s′|/Σ(|s| + |s′|) over all atoms, and is 1 where their spins are the same. The counts and the mean are over the shells above that have a principal value of 5 MHz or more in HSE06, and the mean is of the changes' sizes, in the principal value whose axis lies nearest to that of HSE06's largest.", "DD-PBE0": {"overlap_of_the_atoms'_spins": 0.97, "shells_with_the_same_sign_of_a": "7 of 7", "same_strongest_shell": true, "mean_change_in_the_largest_principal_value_percent": 3}, "r²SCAN": {"overlap_of_the_atoms'_spins": 0.94, "shells_with_the_same_sign_of_a": "7 of 7", "same_strongest_shell": true, "mean_change_in_the_largest_principal_value_percent": 8}, "PBEsol": {"overlap_of_the_atoms'_spins": 0.78, "shells_with_the_same_sign_of_a": "7 of 7", "same_strongest_shell": false, "mean_change_in_the_largest_principal_value_percent": 19}}, "host_crystal": {"space_group": "P6_3mc", "primitive_cell_Å": ["3.1839 0.0000 0.0000", "-1.5920 2.7574 0.0000", "0.0000 0.0000 5.1846"], "supercell_matrix": [[3, -1, 1], [-2, -3, 2], [1, -2, -2]], "nearest_image_Å": 12.6}, "run_times": ["a rough start in PBEsol or PBEsol+U, an HSE06 relaxation, and the couplings in HSE06 and then in the three other methods, and in PBEsol on a mesh, in VASP (155 atoms): 12,554 s on 32 vCPUs (AMD EPYC)."]}